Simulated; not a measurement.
{"formula": "InSe", "space_group": "R3m", "property": "vacancy", "of": {"defect": "Se vacancy", "site": ["Se", "3a", 0, 0, 0.4938], "charge": 0}, "method": {"name": "r²SCAN+rVV10 supercell, relaxed in a fixed cell", "program": "dft", "known_error": "In 25 pure metals the vacancy's energy was 0.3 eV from the measured one on average and up to 1.1 eV off, and five vacancies other than O's in compounds with a gap were 0.2 to 1.1 eV too low; no alloy or metallic compound was checked, and of magnetic compounds only two oxides, whose O vacancies were 0.3 and 0.9 eV too high."}, "notes": ["It is in a supercell of 64 atoms that repeats every 12.5 Å.", "In the compound the chemical potential of Se is at most its element's, and wherever it is lower, the vacancy costs less by as much.", "Only the neutral defect was calculated, though in a crystal with a gap a charged one may cost less.", "An element's sites are numbered in the order in which the structure lists them."], "caution": "The crystal's structure or ground state is in some doubt; see the notes after the results.", "structure": {"cell": {"a": 4.019, "c": 25.252}, "sites": [["In", "3a", 0, 0, 0], ["In", "3a", 0, 0, 0.1103], ["Se", "3a", 0, 0, 0.2832], ["Se", "3a", 0, 0, 0.4938]], "relaxed_in": "r²SCAN+rVV10", "starting_structure": "a calculated one from the Materials Project"}, "values": {"formation_energy_with_its_atom_put_in_its_element_eV": 2.58, "the_same_with_no_atom_moved_eV": 3.06, "element_as": "trigonal Se (space group P3_121)", "change_of_net_moment_muB": 0.0}, "ground_state": {"method": "r²SCAN+rVV10", "program": "dft", "energy_above_hull_meV_per_atom": 0, "magnetic_order": "none"}, "notes_on_the_results": {"notes": ["Of the sites that DFT relaxed, the cheapest is Se2.", "Relaxing moves the nearest atoms: 3 In by 0.31 Å inwards on average. The distances that shorten by 0.4 Å or more, to under 3.6 Å, are 3 In–In from 4.02 to 3.39 Å.", "The crystal's gap in r²SCAN+rVV10 is 0.80 eV, and the vacancy leaves no level deep in it, and no free electrons or holes. Its filled levels lie in the valence band or near it, so any electrons that it frees have gone there.", "A learned potential (PET-OMat) gave DFT its first guesses, and found no other low minimum by pushing the atoms around this vacancy. From the undistorted crystal, DFT reached the same energy. Also relaxed: Se1, 0.01 eV higher (its largest move is In's 0.36 Å and its tightest new contact is In–In at 3.39 Å).", "The remaining notes are on the crystal's structure and ground state.", "At its size, the gap in r²SCAN+rVV10 is typically 20 to 40% too narrow, by our tests, and can be under half the real one."]}, "run_times": {"this_property": ["The learned potential PET-OMat, relaxations of a supercell with a vacancy (63 atoms, 2 defect positions): 36 s on 16 vCPUs (AMD EPYC).", "r²SCAN+rVV10 relaxation in a fixed cell, 5 runs (9 k-points): from 3.5 min (63 atoms, 6 steps) to 8.8 min (63 atoms, 5 steps) on 16 vCPUs, summing to 30 min.", "r²SCAN+rVV10 single point, 12 runs (63 atoms): from 38 s (9 k-points) to 7.7 min (9 k-points, spin-polarised) on 16 vCPUs, summing to 52 min.", "r²SCAN+rVV10 single point, 2 runs (4 atoms): 5 s (144 k-points) and 7 s (432 k-points) on 4 vCPUs (AMD EPYC).", "Together these used 22 vCPU-hours.", "Its runs, timed or not, include those on the perfect crystal, but not any shared ones behind its element's energy."]}}